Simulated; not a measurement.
{"formula": "ReBrCl6", "space_group": "C2/c", "property": "refractive index and optical absorption", "method": {"name": "r²SCAN+rVV10 by independent particles, moved to HSE06's gap, without excitons, local fields, phonons or spin–orbit coupling", "program": "dft", "known_error": "We have no test on magnets, and in our tests on 54 other crystals with direct gaps over 1.2 eV, it missed the refractive index measured below the gap by 3% on average."}, "notes": ["Spin–orbit coupling, which is left out, may change the gap and this spectrum.", "The onsets share the error of HSE06's gap. In our one test on a magnet of a 4d or 5d metal HSE06's gap was about 2 eV wider than the measured one, and in 44 magnetic insulators of 3d metals it missed by 0.7 eV on average.", "The remaining notes are on the crystal's structure and ground state.", "Without a U, the gap in r²SCAN+rVV10 of a compound with moments on an open d shell can be several times too narrow.", "The magnetic orders were compared without spin–orbit coupling, which is strong on Re, and can change which is lowest.", "r²SCAN+rVV10 can choose the wrong magnetic order, or give one to a crystal that really has none."], "caution": "The crystal's structure or ground state is in some doubt; see the notes after the results.", "structure": {"cell": {"a": 12.561, "b": 6.776, "c": 10.534, "beta": 108.72}, "sites": [["Re", "4c", 0.25, 0.25, 0], ["Br", "4e", 0, 0.4627, 0.25], ["Cl", "8f", 0.0919, 0.063, 0.9155], ["Cl", "8f", 0.1386, 0.4575, 0.4698], ["Cl", "8f", 0.2382, 0.2163, 0.21]], "relaxed_in": "r²SCAN+rVV10", "starting_structure": "a calculated one from the Alexandria database"}, "values": {"refractive_index_at_long_wavelengths": 2.39, "electronic_permittivity": 5.71, "refractive_index_at_589_nm": 2.91, "refractive_index_at_589_nm_by_polarisation": {"nearly perpendicular to the ac plane": 2.17, "at 32° from a": 2.51, "at 51° from c": 3.79}, "birefringence_at_long_wavelengths": 0.663, "birefringence_at_589_nm": 1.62, "abbe_number": null, "onset_of_direct_absorption_at_1_per_μm_eV": 1.24, "onset_above_band_gap_eV": 0.03, "onset_of_direct_absorption_at_10_per_μm_eV": 2.14, "direct_absorption_at_589_nm_per_μm": 4.1, "efficiency_of_an_ideal_solar_cell_0.5_μm_thick_by_direct_absorption_percent": 28.9}, "ground_state": {"method": "r²SCAN+rVV10", "program": "dft", "energy_above_hull_meV_per_atom": 47, "magnetic_order": "antiferromagnetic"}, "notes_on_the_results": {"notes": ["Every transition is moved up by 0.90 eV, which makes the least direct gap 1.24 eV, as in HSE06. The band gap in HSE06 is 1.21 eV, and without phonons nothing is absorbed between the two.", "The transition across r²SCAN+rVV10's least direct gap is forbidden or nearly so: its Kane energy 2|p|²/m is under 0.01 eV. No transition at that point up to 3.0 eV higher has a mean Kane energy of 1 eV.", "Some polarisation reaches 1 per μm at 1.24 eV, and at 1.45 eV all of them do, a spread of 0.21 eV. The first polarisation lies at 27° from c and the last at 35° from b, 81° apart.", "Up to 8 eV, the mean ε₂, smoothed by 0.1 eV, has 6 peaks, of which the lowest in energy and the most prominent are 1.1 at 1.3 eV, 5.7 at 3.7 eV, 4.5 at 4.8 eV and 2.6 at 7.2 eV.", "Light of 589 nm lies above the direct gap, so the index there is the real part of a complex one, which we haven't tested and which can change fast with the wavelength. The mean index doesn't rise from 656 nm to 486, where it is 2.75 and 2.62, so it has no Abbe number.", "Sunlight (AM1.5G) offers 39.7 mA/cm² above the band gap of 1.21 eV, of which a film 500 nm thick on a mirror, with no reflection at its front, absorbs 34.5. With only the radiative loss of a perfect absorber with that gap, a film's efficiency would be 28.9%. That is as uncertain as the absorption near the edge.", "The shift exceeds the gap that it corrects, so the strength of the absorption near the edge is uncertain. Where that absorption is strong, the index is uncertain too, even at long wavelengths. In a magnet one shift for all transitions is crude, and those within an ion's own shell, which colour many such crystals, are missing. Its magnetic order, with its orbitals, has less symmetry than the given structure, and so adds to any difference between polarisations. Domains, or warmth, would average that part out. Local fields would lower the index and the absorption most for light polarised perpendicular to its chains. If p, d or f levels of Re form a band edge, spin–orbit coupling mixes them, which can brighten a weak or forbidden transition, though not one that parity forbids, and can shrink the spread between polarisations.", "The remaining notes are on the crystal's structure and ground state.", "In its magnetic order, a distortion shifts atoms by up to 0.01 Å, which is averaged out in the structure that is given."]}, "run_times": {"this_property": ["HSE06 single point with band energies (32 atoms, 8 k-points, bands at 6 k-points, spin-polarised): 3.2 min on 32 vCPUs (Intel Xeon).", "r²SCAN+rVV10 single point with independent-particle optics (32 atoms, 54 k-points, 300 bands, k·p interpolation between the k-points, spin-polarised): 5.2 min on 16 vCPUs (Intel Xeon).", "r²SCAN+rVV10 single point with independent-particle optics (32 atoms, 54 k-points, 1 k-point for the optics, 61 empty bands, spin-polarised): 4.2 min on 16 vCPUs (Intel Xeon).", "Together these used 4.2 vCPU-hours."]}}